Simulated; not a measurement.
{"formula": "NiPt5Cu6", "space_group": "Immm", "property": "relaxed structure and formation energy", "method": {"name": "r²SCAN", "program": "our DFT code", "known_error": "On magnetic metals in our tests, it missed measured formation enthalpies by 0.08 eV per atom and volumes by 2% on average. Its competing phases and elements may have used any of our builds. Put on one zero, their energies agreed within 0.13 meV per atom in nine of ten, but about one magnetic run in fifty ended in another state."}, "notes": ["A learned potential took the relaxation's first steps, and DFT finished it. No distortion of lower symmetry was looked for, except any that an order of spins or orbitals brings, so the crystal may be unstable against one.", "The values with spin–orbit coupling rest on a further run, with no atom moved and the spins started along c. All the others leave it out. In our tests on six compounds, our DFT code and VASP differed by 0.01 eV per atom on average in the coupling's effect on the formation energy.", "The hull is built from a list of measured and predicted phases of these elements, in the same method. Most of those were relaxed by a learned potential and then loosely by DFT, which in a few left the potential's cell as it was.", "In our tests the cohesive energies of 22 transition metals missed by 0.4 eV per atom on average, and a compound carries its elements' errors in proportion.", "The states at the Fermi level are averaged over about 0.1 eV.", "A label such as Pt1 counts that element's sites, in the structure's order.", "The formation energy is relative to ferromagnetic fcc Ni, fcc Pt and fcc Cu.", "Our list of phases has no other structure of this formula, so none was compared.", "r²SCAN can give a metal moments that are too large, or that the real one lacks, and can choose the wrong order."], "caution": "Some of these results are doubtful; see the notes after them.", "values": {"formation_energy_eV_per_atom": -0.12, "energy_above_hull_meV_per_atom": 48, "cohesive_energy_eV_per_atom": 4.82, "band_gap_eV": 0.0, "states_at_fermi_level_per_eV_per_atom": 0.65, "unenhanced_sommerfeld_coefficient_mJ_per_K2_per_mol_of_atoms": 1.52, "density_g_per_cm3": 14.89, "volume_Å3_per_atom": 13.15, "magnetic_order": "ferromagnetic", "kind_of_order_is_decided_in_this_method": false, "net_moment_μB_per_formula_unit": 1.13, "formation_energy_with_spin_orbit_eV_per_atom": -0.108, "band_gap_with_spin_orbit_eV": 0.0, "states_at_fermi_level_with_spin_orbit_per_eV_per_atom": 0.73, "dimensions_of_bonding": 3, "is_polar": false, "nearest_neighbours_Å": {"Pt–Cu": 2.55, "Ni–Cu": 2.61}, "neighbours": {"Ni": "8 Cu (4 at 2.61 and 4 at 2.62 Å) and 4 Pt at 2.64 Å [cuboctahedron]", "Pt1": "8 Cu (4 at 2.62 and 4 at 2.63 Å) and 4 Pt at 2.72 Å [cuboctahedron]", "Pt2": "8 Cu (2 at 2.62, 4 at 2.63 and 2 at 2.65 Å) and 4 Pt (2 at 2.72 and 2 at 2.76 Å) [cuboctahedron]", "Pt3": "8 Cu (2 at 2.55, 4 at 2.62 and 2 at 2.72 Å), 2 Ni at 2.64 Å and 2 Pt at 2.76 Å [cuboctahedron]", "Cu1": "6 Pt (2 at 2.55, 2 at 2.63 and 2 at 2.65 Å), 2 Ni at 2.62 Å and 4 Cu at 2.69 Å [cuboctahedron]", "Cu2": "1 Ni at 2.61 Å, 7 Pt (4 at 2.62, 2 at 2.63 and 1 at 2.72 Å) and 4 Cu (2 at 2.69 and 2 at 2.73 Å) [cuboctahedron]"}, "shortest_distances_of_other_pairs_Å": {"Ni–Ni": 3.82}, "lowest_mixture_of_other_formulas": [{"formula": "PtCu", "space_group": "R-3m", "share_of_atoms": 0.667, "formation_energy_eV_per_atom": -0.184, "structure_is_from": "the Materials Project"}, {"formula": "PtCu3", "space_group": "Pm-3m", "share_of_atoms": 0.222, "formation_energy_eV_per_atom": -0.158, "structure_is_from": "the Materials Project"}, {"formula": "Ni3Pt", "space_group": "Pm-3m", "share_of_atoms": 0.111, "formation_energy_eV_per_atom": -0.09, "structure_is_from": "the Materials Project"}], "energy_above_that_mixture_meV_per_atom": 48}, "structure": {"cell": {"a": 3.819, "b": 7.198, "c": 11.485}, "sites": [["Ni", "2a", 0, 0, 0], ["Pt", "2d", 0.5, 0, 0.5], ["Pt", "4i", 0, 0, 0.3314], ["Pt", "4j", 0.5, 0, 0.1583], ["Cu", "4h", 0, 0.2507, 0.5], ["Cu", "8l", 0, 0.2487, 0.1653]], "relaxed_in": "r²SCAN", "before_relaxation": {"source": "a calculated one from the Alexandria database", "space_group": "Immm", "cell": {"a": 3.849, "b": 7.321, "c": 11.536}, "sites": [["Ni", "2a", 0, 0, 0], ["Pt", "2d", 0.5, 0, 0.5], ["Pt", "4i", 0, 0, 0.3309], ["Pt", "4j", 0.5, 0, 0.1585], ["Cu", "4h", 0, 0.251, 0.5], ["Cu", "8l", 0, 0.2485, 0.1649]]}}, "notes_on_the_results": {"notes": ["The magnetic order is undecided, since the lowest states are too close to rank with confidence."]}, "run_times": {"relaxation_and_ground_state": ["The learned potential PET-OMat, first guess at the structure, which DFT may not use (12 atoms): 10 s on 4 vCPUs (AMD EPYC).", "Our DFT code, r²SCAN single point, 2 runs (12 atoms): 17 s (300 k-points, light settings) and 35 s (72 k-points, spin-polarised) on 4 vCPUs (Intel Xeon).", "Our DFT code, r²SCAN single point, 12 runs (spin-polarised): from 15 s (12 atoms, 288 k-points, light settings) to 6.0 min (48 atoms, 108 k-points, light settings) on 16 vCPUs, summing to 14 min.", "Our DFT code, r²SCAN relaxation, 2 runs (12 atoms, spin-polarised): 26 s (288 k-points, 6 steps) and 71 s (540 k-points, 5 steps) on 16 vCPUs (Intel Xeon).", "Our DFT code, r²SCAN single point with band energies (12 atoms, 768 k-points, bands at 233 k-points, spin-polarised): 2.0 min on 16 vCPUs (Intel Xeon).", "Our DFT code, r²SCAN single point with density of states (12 atoms, 135 k-points, 1,080-point k-mesh for the density of states, spin-polarised): 52 s on 16 vCPUs (Intel Xeon).", "Our DFT code, r²SCAN+SOC single point with density of states (12 atoms, 135 k-points, 1,080-point k-mesh for the density of states): 99 s on 16 vCPUs (Intel Xeon).", "Together these used 5.5 vCPU-hours."]}}